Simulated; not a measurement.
{"step": "SiBrCH3* → SiCH3* + Br*", "face": "C54-TiSi₂(111)", "about": "Part of a network of reactions for the thermal atomic layer deposition of TiSi2 on itself. The slab was cut from the crystal at rev-vdW-DF2's lattice (a = 4.805, b = 8.267, c = 8.541 Å), and is 6.9 Å thick, with its lowest 42% of atoms held and Si outermost. In rev-vdW-DF2 it had the lowest surface energy of 26 endings of 9 low-index faces that aren't polar, each in its smallest cell, at chemical potentials midway between those of the film's equilibria with its two neighbouring solids. In rev-vdW-DF2's tests of this slab with Cl, CO and an adatom, a finer k-mesh than the energies' moved an energy of adsorption by up to 0.01 eV (1.1%), a wider cell (where the site was the same) by 0.006 eV (0.5%), and more held layers by 0.04 eV (3.5%), where the percentages are of those energies' mean size. The film is taken to be this form of the crystal, though it may grow in another, or be amorphous.", "method": "Plane-wave PAW DFT in our DFT code. rev-vdW-DF2 made the structures and vibrations, from starts that learned potentials proposed, and r²SCAN+rVV10, optB88-vdW and RPBE are single points on those structures. optB88-vdW is close kin to rev-vdW-DF2, so their agreement shows little, and RPBE has no dispersion, so it binds large fragments too weakly. A star marks what is adsorbed. Each fragment is alone in its cell on a clean face, where a film that grows is crowded and rough. Energies are electronic, with no zero-point energy unless they say so. The slab is Ti24Si48, with its lowest 30 atoms held, in a cell of 1.36 nm² by 22.5 Å, with a dipole correction. Its k-mesh is 2×2 shifted for structures and 3×3 for energies, which are extrapolated from a Gaussian smearing of 0.2 eV. Each energy had a search for lower electronic states. rev-vdW-DF2's also tested for a magnet, and the other methods have spin only where it found one. Wavenumbers are with the slab held still, so by the reduced mass the stretch of a bond to one of its atoms is too low, by up to about half where that atom is much the lighter. Reactants and products are each at their lowest found, and apart, from runs that aren't among those timed here. Atoms count as bonded within 1.22 times the sum of their covalent radii plus 0.1 Å, and hollows of different stacking aren't told apart.", "search": "The learned potential PET-MAD began 18 scans and 40 guesses with the bonds half made, and refined the lowest, which it also tried at 24 other places. Another learned potential climbed from 32 copies of the lowest tops. DFT tried 3 of the lowest paths, and a lower one may exist. Moves between sites and conformers are taken to be faster than the step. One calculator jumped between all these structures, which is the likely cause of any warning on its trajectory's energy.", "known_errors": ["Against 15 barriers of small molecules on Ru, Rh, Ir and NiAl, derived from measurements (three are those of functionals that match molecular beams, one of them RPBE), the mean absolute error was 0.41 eV (46% of the mean size) in rev-vdW-DF2, 0.50 (55%) in r²SCAN+rVV10, 0.35 (39%) in optB88-vdW and 0.16 (18%) in RPBE. On average rev-vdW-DF2 put the 7 from the gas 0.56 eV (77%) too low, the 5 splittings on the surface 0.29 eV (31%) too low and the 3 recombinations 0.28 eV (22%) too high. In rev-vdW-DF2, 29 differences between them of over 0.2 eV (0.87 on average) were 58% off, and 86% had the right sign. So rev-vdW-DF2 missed our pass mark (0.2 eV and 25%, with differences under 50% off and 85% right in sign). RPBE met it. Trends between faces are barely tested. No measured case had a halogen, a precursor or a large ligand, or was on Mo or a silicide.", "A random 162 steps were searched again on PET-MAD alone, about three times as hard and from another seed. In rev-vdW-DF2 its top was over 0.1 eV lower (about 14% of a typical barrier) in 24, and that much higher in 11. Only 10 of the lower ones were converged saddles that lead to the products, and those were at most 0.5 eV lower.", "As a test of the program alone, VASP made r²SCAN+rVV10 single points on the same structures for 1099 steps of smaller fragments without spin. Its barriers differed from our DFT code's by a mean 0.004 eV (0.6% of their mean size), and by at most 0.03."], "outcome": "The top is a saddle that was converged on DFT's forces, with a negative curvature along its mode. DFT relaxations from its two sides gave the structures before and after it. Those could stop at 0.05 eV/Å, so either may be a shelf and no true minimum.", "top_above_the_reactants_eV": {"rev-vdW-DF2": 0.38, "r²SCAN+rVV10": 0.41, "optB88-vdW": 0.39, "RPBE": 0.33, "range": "0.08 eV, 21% of their mean size (0.03 eV without RPBE)"}, "reaction_energy_eV": {"rev-vdW-DF2": 0.0, "r²SCAN+rVV10": 0.07, "optB88-vdW": 0.1, "RPBE": 0.1, "range": "0.10 eV, of values near zero (0.10 eV without RPBE)", "signs": "too near zero to tell"}, "rates": {"about": "By transition-state theory, at kT/h over the highest in free energy of the top and the two sides, with no tunnelling, diffusion or count of equivalent paths. Where two fragments meet, a constant is per site, and is to be multiplied by both coverages. The adsorbate's atoms vibrate harmonically on a rigid slab, with imaginary modes and those under 50 cm⁻¹ raised to that, which understates the entropy of what is loosely bound.", "°C": [200, 300, 400], "forward": {"rev-vdW-DF2_zero_point_change_to_the_top_eV": -0.02, "rev-vdW-DF2_prefactor_over_the_top_at_300_°C_per_s": "7.4e+12", "log10_rate_constant_per_s": {"rev-vdW-DF2": [9.0, 9.7, 10.2], "r²SCAN+rVV10": [8.7, 9.4, 10.0], "optB88-vdW": [9.0, 9.7, 10.2], "RPBE": [9.6, 10.2, 10.6], "range": [0.9, 0.8, 0.6], "range_without_RPBE": [0.3, 0.3, 0.2]}}, "backward": {"rev-vdW-DF2_zero_point_change_to_the_top_eV": -0.01, "rev-vdW-DF2_prefactor_over_the_top_at_300_°C_per_s": "3.1e+12", "log10_rate_constant_per_s": {"rev-vdW-DF2": [8.5, 9.2, 9.7], "r²SCAN+rVV10": [8.9, 9.6, 10.0], "optB88-vdW": [9.5, 10.0, 10.4], "RPBE": [10.2, 10.6, 10.9], "range": [1.7, 1.4, 1.2], "range_without_RPBE": [1.0, 0.8, 0.7]}}}, "in_rev-vdW-DF2": {"apart": {"SiBrCH3*": "Si to 2 Si and 1 Ti", "Br*": "Br to 1 Si and 1 Ti", "SiCH3*": "Si to 3 Si and 2 Ti"}, "along_the_path": {"before": {"eV_against_the_top_on_the_structures_mesh": -0.38, "parting_Si5–Br6_Å": 2.31, "bonded": "Si to 2 Si and 1 Ti"}, "top": {"eV_against_the_top_on_the_structures_mesh": 0.0, "parting_Si5–Br6_Å": 3.38, "bonded": "Si to 2 Si and 1 Ti; Br to 1 Si"}, "after": {"eV_against_the_top_on_the_structures_mesh": 0.0, "parting_Si5–Br6_Å": 3.69, "bonded": "Si to 2 Si and 1 Ti; Br to 1 Si"}}, "at_the_top": {"bonds_to_the_slab_Å": {"Si5–Ti(s)": [2.42], "Si5–Si(s)": [2.42, 2.46], "Br6–Si(s)": [2.37]}, "own_bonds_Å": {"C1–H2": 1.1, "C1–H3": 1.1, "C1–H4": 1.1, "C1–Si5": 1.88}, "bader_charge_e": -0.55, "bader_charges_e": {"C1": -0.73, "H2": 0.05, "H3": 0.04, "H4": 0.05, "Si5": 0.67, "Br6": -0.63}, "work_function_eV": {"clean": 4.68, "with_it": 4.61}, "d_band_centre_of_the_bonded_atoms_when_clean_eV": 1.13, "largest_move_of_a_slab_atom_Å": 0.24, "wavenumbers_cm-1": "12i 34 60 97 102 118 158 213 255 697 731 751 1212 1382 1386 2943 3031 3032", "structure_Å": "C1 0.00 0.00 2.65; H2 -0.04 -1.08 2.45; H3 -0.75 0.26 3.41; H4 1.00 0.27 3.02; Si5 -0.33 0.95 1.07; Br6 0.89 3.76 2.51; Ti(s) -0.69 2.12 -1.02; Si(s) 1.29 0.56 -0.74; Si(s) -2.42 0.33 0.00; Si(s) 0.59 4.13 0.18"}}, "run_times": ["a search for a fragment's poses with the learned potential PET-MAD (78 atoms): 416 s on 16 vCPUs (AMD EPYC).", "a search for a step's saddles with the learned potential PET-MAD (78 atoms): 645 s on 16 vCPUs (AMD EPYC).", "rev-vdW-DF2 search for a saddle and its ends in our DFT code, with the learned potential PET-MAD choosing the steps, 2 runs (78 atoms): 414 to 1,998 s each on 16 vCPUs (AMD EPYC, Intel Xeon).", "rev-vdW-DF2 relaxation of a slab in our DFT code (72 atoms): 25 s on 16 vCPUs (AMD EPYC).", "rev-vdW-DF2 single point on a slab in our DFT code, with a search for lower electronic states, 3 runs (72 to 78 atoms): 15 to 371 s each on 16 vCPUs (AMD EPYC).", "r²SCAN+rVV10 single point on a slab in our DFT code, with a search for lower electronic states, 2 runs (72 to 78 atoms): 68 to 159 s each on 16 vCPUs (AMD EPYC).", "optB88-vdW single point on a slab in our DFT code, with a search for lower electronic states, 2 runs (72 to 78 atoms): 23 to 67 s each on 16 vCPUs (AMD EPYC).", "RPBE single point on a slab in our DFT code, with a search for lower electronic states, 2 runs (72 to 78 atoms): 31 to 54 s each on 16 vCPUs (AMD EPYC).", "searches for saddles and their ends with a learned potential, and not DFT (78 atoms): 32 s on one shared H100.", "rev-vdW-DF2 force constants of an adsorbate by finite differences in our DFT code (78 atoms): 617 s on 16 vCPUs (AMD EPYC)."]}